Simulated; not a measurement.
{"formula": "Sr2(HF2)(PF6)F2", "space_group": "P-1", "property": "refractive index and optical absorption", "method": {"name": "r²SCAN by independent particles, moved to HSE06's gap, without excitons, local fields, phonons or spin–orbit coupling", "program": "dft", "known_error": "In our tests on 54 crystals with direct gaps over 1.2 eV, it missed the refractive index measured below the gap by 3% on average, while Abbe numbers were about a quarter too high, and absorption near the edge was often only half the measured."}, "notes": ["The onsets rest on HSE06's gap, which is too narrow in such halides, and leave out excitons, which lower a real edge and so take back part of that error. In our tests on five, that gap lay from 1.5 eV under the measured edge of absorption to 0.3 above it.", "The remaining notes are on the crystal's structure and ground state.", "The gap of a halide in r²SCAN is typically 25 to 35% too narrow, by our tests."], "caution": "The crystal's structure or ground state is in some doubt; see the notes after the results.", "values": {"refractive_index_at_long_wavelengths": 1.41, "electronic_permittivity": 1.99, "refractive_index_at_589_nm": 1.42, "refractive_index_at_589_nm_by_polarisation": {"at 32° from b": 1.4, "at 49° from a": 1.42, "at 28° from c": 1.43}, "birefringence_at_long_wavelengths": 0.032, "birefringence_at_589_nm": 0.033, "abbe_number": 120, "onset_of_direct_absorption_at_1_per_μm_eV": 9.11, "onset_above_band_gap_eV": 0.16, "onset_of_direct_absorption_at_10_per_μm_eV": 11.08, "direct_absorption_at_589_nm_per_μm": 0, "efficiency_of_an_ideal_solar_cell_0.5_μm_thick_by_direct_absorption_percent": 0.0}, "structure": {"cell": {"a": 4.574, "b": 4.848, "c": 9.079, "alpha": 83.85, "beta": 69.22, "gamma": 77.27}, "sites": [["Sr", "2i", 0.3556, 0.568, 0.3234], ["P", "1a", 0, 0, 0], ["H", "1f", 0.5, 0, 0.5], ["F", "2i", 0.0938, -0.0222, 0.1573], ["F", "2i", 0.2103, 0.2396, 0.9269], ["F", "2i", 0.173, 0.5194, 0.6073], ["F", "2i", 0.3096, 0.7579, 0.922], ["F", "2i", 0.3974, 0.0398, 0.4003]], "relaxed_in": "r²SCAN", "starting_structure": "a calculated one from the Open Quantum Materials Database"}, "ground_state": {"method": "r²SCAN", "program": "dft", "energy_above_hull_meV_per_atom": 14, "magnetic_order": "none"}, "notes_on_the_results": {"notes": ["Every transition is moved up by 1.38 eV, which makes the least direct gap 8.95 eV, as in HSE06. That is also its band gap, to within 0.02 eV.", "The transition across r²SCAN's least direct gap, at Γ, is weak: its Kane energy 2|p|²/m is 0.60 eV, as a mean over polarisations. The first transition at that point whose mean Kane energy is 1 eV or more lies 0.39 eV higher.", "Some polarisation reaches 1 per μm at 8.99 eV, and at 9.34 eV all of them do, a spread of 0.36 eV. The first polarisation lies at 47° from b and the last at 42° from c, 87° apart.", "Up to 16 eV, the mean ε₂, smoothed by 0.1 eV, has a peak of 2.0 at 13.4 eV.", "The remaining notes are on the crystal's structure and ground state.", "The crystal's relaxation moved far from the starting structure."]}, "run_times": {"this_property": ["HSE06 single point with band energies (14 atoms, 32 k-points, bands at 4 k-points): 21 s on 16 vCPUs (Intel Xeon).", "r²SCAN single point with independent-particle optics (14 atoms, 96 k-points, 107 bands, k·p interpolation between the k-points): 98 s on 4 vCPUs (Intel Xeon).", "r²SCAN single point with independent-particle optics (14 atoms, 96 k-points, 1 k-point for the optics, 44 empty bands): 33 s on 4 vCPUs (Intel Xeon).", "Together these used 14 vCPU-minutes."]}}